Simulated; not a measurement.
{"formula": "Na2Cu2ThSe4", "space_group": "C2/m", "property": "electric field gradients and quadrupole couplings", "method": {"name": "r²SCAN", "program": "dft", "known_error": "In our tests on 74 crystals, 83 quadrupole couplings of various elements lay typically 10% from the measured ones, and within 25% four times in five, though small ones can be far off."}, "notes": ["The gradients are for atoms at rest. Vzz is the tensor's principal value of largest size. A coupling is the size of eQVzz/h, for the isotope's tabulated quadrupole moment Q (Stone, IAEA, INDC(NDS)-0833, 2021). A site's number counts its element's sites in the structure's order.", "Spin–orbit coupling is left out, which can move the gradients at and beside Th. In our tests it moved some heavy elements' by next to nothing, and Bi's in Bi₂Se₃ by over half.", "We haven't compared a gradient at Th with measurement, so the known error doesn't cover it.", "The remaining notes are on the crystal's structure and ground state.", "r²SCAN puts Cu's and Ag's filled d levels too high, so such a compound's gap is typically 0.6 to 1.1 eV too narrow, and can close."], "structure": {"cell": {"a": 14.75, "b": 4.07, "c": 7.648, "beta": 113.65}, "sites": [["Na", "4i", 0.1353, 0, 0.5722], ["Cu", "4i", 0.3136, 0, 0.0035], ["Th", "2a", 0, 0, 0], ["Se", "4i", 0.2137, 0, 0.205], ["Se", "4i", 0.4836, 0, 0.2568]], "relaxed_in": "r²SCAN", "starting_structure": "a calculated one from the Alexandria database"}, "values": {"sites": {"Na": {"Vzz_1e21_V_per_m2": 0.46, "asymmetry": 0.19, "isotope": "23Na", "quadrupole_coupling_size_MHz": 1.15, "highest_NQR_line_MHz": 0.576}, "Cu": {"Vzz_1e21_V_per_m2": 1.56, "asymmetry": 0.3, "Vzz_axis": "at 31° to its shortest bond (to Se)", "isotope": "63Cu", "quadrupole_coupling_size_MHz": 8.29, "highest_NQR_line_MHz": 4.2}, "Th": {"Vzz_1e21_V_per_m2": 7.91, "asymmetry": 0.09, "isotope": "229Th", "quadrupole_coupling_size_MHz": 595, "highest_NQR_line_MHz": 178}, "Se1": {"Vzz_1e21_V_per_m2": -12.7, "asymmetry": 0.37}, "Se2": {"Vzz_1e21_V_per_m2": 9.94, "asymmetry": 0.19}}}, "ground_state": {"method": "r²SCAN", "program": "dft", "energy_above_hull_meV_per_atom": 25, "magnetic_order": "none"}, "notes_on_the_results": {"notes": ["By Löwdin's projections, Cu's d orbitals hold 9.82 electrons, and dxy + dx²−y² − (dxz + dyz)/2 − dz² is +0.02, with z along the axis of Vzz. These counts move charge from anions to cations, so they compare only between sites with like neighbours, and to about 0.03 electron. A positive imbalance makes Vzz more positive, but uneven p orbitals, which aren't counted, often outweigh it."]}, "run_times": {"this_property": ["r²SCAN single point with electric field gradients (9 atoms, 200 k-points): 29 s on 4 vCPUs (Intel Xeon).", "r²SCAN single point (9 atoms, 200 k-points): 53 s on 4 vCPUs (Intel Xeon).", "Together these used 5.5 vCPU-minutes."]}}